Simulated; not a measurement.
{"formula": "RbWOBr4", "space_group": "C2/m", "property": "magnetic ground state among collinear orders", "method": {"name": "r²SCAN+U+rVV10 (U = 3 eV on W)", "program": "dft", "known_error": "On oxides and halides with a U in our tests, it told rightly whether a magnet has a net moment or is an antiferromagnet in 158 of 184, missed measured ordered moments by 0.3 μB on average, and gave an order to 10 of 11 that really have none. Its competing phases and elements may have used any of our builds. Put on one zero, their energies agreed within 0.13 meV per atom in nine of ten, but about one magnetic run in fifty ended in another state."}, "notes": ["The moments are spins alone, and a site's is that within a sphere whose radius is about 0.4 of its atom's shortest bond. That holds only a third to three quarters of a 4d or 5d ion's spin.", "The values with spin–orbit coupling rest on a further run, with no atom moved and the spins started along c. All the others leave it out.", "The magnetic orders were compared without spin–orbit coupling, which is strong on W, and can change which is lowest.", "A U can give moments to a compound with one d electron that really has none, as it does the metal SrVO₃, and VO₂, whose ions really pair."], "caution": "Some of these results are doubtful; see the notes after them.", "structure": {"cell": {"a": 13.301, "b": 3.795, "c": 8.024, "beta": 108.61}, "sites": [["Rb", "2a", 0, 0, 0], ["W", "2d", 0, 0.5, 0.5], ["O", "2c", 0, 0, 0.5], ["Br", "4i", 0.3532, 0, 0.2039], ["Br", "4i", 0.3611, 0, 0.6536]], "relaxed_in": "r²SCAN+U+rVV10 (U = 3 eV on W)", "starting_structure": "a calculated one, made by putting other elements into a structure from the Materials Project or the Crystallography Open Database and relaxing it with the learned potential PET-OMat"}, "values": {"magnetic_order": "antiferromagnetic", "kind_of_order_is_decided_in_this_method": true, "net_moment_μB_per_formula_unit": 0.0, "site_moments_μB": {"W": [0.44, -0.44], "O": [0.06, -0.06]}, "with_spin_orbit": {"sizes_of_spin_moments_μB": {"W": 0.44}}, "without_it_on_the_same_k_points": {"sizes_of_spin_moments_μB": {"W": 0.44}}, "list_of_orders": [{"order": "the ground state's order (spins opposed in none of the W–W pairs at 3.80 Å, none at 6.92 Å and all at 8.02 Å)", "energy_meV_per_magnetic_atom": -0.8}, {"order": "spins opposed in none of the W–W pairs at 3.80 Å, all at 6.92 Å and all at 8.02 Å", "energy_meV_per_magnetic_atom": -0.2}, {"order": "parallel spins", "energy_meV_per_magnetic_atom": 0}, {"order": "spins opposed in none of the W–W pairs at 3.80 Å, all at 6.92 Å and none at 8.02 Å", "energy_meV_per_magnetic_atom": 0.3}, {"order": "spins opposed in all of the W–W pairs at 3.80 Å, half at 6.92 Å and all at 8.02 Å", "energy_meV_per_magnetic_atom": 4.0}]}, "ground_state": {"method": "r²SCAN+U+rVV10", "program": "dft", "energy_above_hull_meV_per_atom": 15}, "notes_on_the_results": {"notes": ["By their coarse meshes of k-points, the list's energies can be several meV off.", "Spins are parallel out to 7.59 Å, and opposed in all of the W–W pairs at 8.02 Å and in none at 8.75 Å. The spins form alternating (001) layers, 7.6 Å apart. The pairs that O bridges at over 140° are W–O–W at 3.80 Å (180°), all parallel.", "This is the lowest state found from 12 collinear starts. The list's distances and energies, per W, are from rougher runs with fewer k-points, on the structure relaxed from parallel spins. With the full k-points, and relaxed only where that promised a gain, this state lies 0.8 meV per W below parallel spins. Relaxing this order promised next to no gain, so its structure is the one to which the parallel start relaxed. The list leaves out further states, from +2.0 up.", "The electrons with a U may settle in several states, and this is the lowest that a search found in this cell.", "The gap in r²SCAN+U+rVV10 may be too narrow, but a U on Mo or W can also open a gap in a crystal that is really a metal."]}}